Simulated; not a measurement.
{"formula": "BaCr(PO4)2", "space_group": "C2/m", "property": "relaxed structure and formation energy", "method": {"name": "r²SCAN+U (U = 1 eV on Cr)", "program": "dft", "known_error": "On oxides and halides with a U in our tests, it missed measured formation enthalpies by 0.03 eV per atom and volumes by 1% on average. Its competing phases and elements may have used any of our builds. Put on one zero, their energies agreed within 0.13 meV per atom in nine of ten, but about one magnetic run in fifty ended in another state."}, "notes": ["A learned potential took the relaxation's first steps, and DFT finished it. No distortion of lower symmetry was looked for, except any that an order of spins or orbitals brings, so the crystal may be unstable against one.", "The hull is built from a list of measured and predicted phases of these elements, in the same method. Most of those were relaxed by a learned potential and then loosely by DFT, which in a few left the potential's cell as it was.", "The energies of the metals with a U, and of O₂, F₂ and Cl₂, each have a shift that is fitted to measured formation enthalpies.", "A label such as O1 counts that element's sites, in the structure's order.", "The formation energy is relative to bcc Ba, Cr's fitted energy, black P (measured enthalpies usually start from red P or else from white P, which lies higher) and O₂'s fitted energy.", "Our list of phases has no other structure of this formula, so none was compared.", "r²SCAN+U can choose the wrong magnetic order, or give one to a crystal that really has none."], "caution": "Some of these results are doubtful; see the notes after them.", "values": {"formation_energy_eV_per_atom": -2.679, "energy_above_hull_meV_per_atom": 7, "band_gap_eV": 0.18, "gap_is_direct": false, "least_direct_gap_eV": 0.34, "density_g_per_cm3": 3.97, "volume_Å3_per_atom": 13.23, "magnetic_order": "ferromagnetic", "kind_of_order_is_decided_in_this_method": false, "net_moment_μB_per_formula_unit": 2.0, "dimensions_of_bonding": 3, "is_polar": false, "nearest_neighbours_Å": {"P–O": 1.51, "Cr–O": 1.84, "Ba–O": 2.77}, "neighbours": {"Ba": "10 O (2 at 2.77, 4 at 2.80 and 4 at 3.06 Å)", "Cr": "6 O (2 at 1.84 and 4 at 1.94 Å) [CrO₆ octahedron, angles 86 to 94°]", "P": "4 O (1 at 1.51 and 3 at 1.55 Å)", "O1": "1 P at 1.55 Å and 1 Cr at 1.84 Å (P–O–Cr 144°)", "O2": "1 P at 1.51 Å and 3 Ba (1 at 2.77 and 2 at 3.06 Å)", "O3": "1 P at 1.55 Å, 1 Cr at 1.94 Å (P–O–Cr 136°) and 1 Ba at 2.80 Å"}, "shortest_distances_of_other_pairs_Å": {"Ba–Cr": 3.87}, "lowest_mixture_of_other_formulas": [{"formula": "BaCr2(P2O7)2", "space_group": "P-1", "share_of_atoms": 0.7, "formation_energy_eV_per_atom": -2.664, "structure_is_from": "the Materials Project"}, {"formula": "Ba2P2O7", "space_group": "Pnma", "share_of_atoms": 0.183, "formation_energy_eV_per_atom": -3.112, "structure_is_from": "the Materials Project"}, {"formula": "BaCrO4", "space_group": "Pnma", "share_of_atoms": 0.1, "formation_energy_eV_per_atom": -2.51, "structure_is_from": "the Materials Project"}, {"formula": "O2", "share_of_atoms": 0.017}], "energy_above_that_mixture_meV_per_atom": 7}, "structure": {"cell": {"a": 7.968, "b": 5.172, "c": 7.744, "beta": 95.67}, "sites": [["Ba", "2a", 0, 0, 0], ["Cr", "2c", 0, 0, 0.5], ["P", "4i", 0.373, 0, 0.7012], ["O", "4i", 0.2302, 0, 0.5504], ["O", "4i", 0.3167, 0, 0.8822], ["O", "8j", 0.0194, 0.2556, 0.3201]], "relaxed_in": "r²SCAN+U (U = 1 eV on Cr)", "before_relaxation": {"source": "a calculated one, made by putting other elements into a structure from the Materials Project or the Crystallography Open Database and relaxing it with the learned potential PET-OMat", "space_group": "C2/m", "cell": {"a": 8.19, "b": 5.22, "c": 7.844, "beta": 94.21}, "sites": [["Ba", "2a", 0, 0, 0], ["Cr", "2c", 0, 0, 0.5], ["P", "4i", 0.3663, 0, 0.7019], ["O", "4i", 0.2261, 0, 0.5575], ["O", "4i", 0.3129, 0, 0.8843], ["O", "8j", 0.0272, 0.256, 0.3206]]}}, "notes_on_the_results": {"notes": ["Through its 10 O, Ba shares edges with 6 Ba, 2 Cr and 4 P, and corners with 2 P. Through its 6 O, Cr shares edges with 2 Ba, and corners with 6 P. Through its 4 O, P shares edges with 2 Ba, and corners with 1 Ba and 3 Cr.", "The relaxed crystal is itself among the listed phases, one from OQMD.", "The magnetic order is undecided, since the lowest states are too close to rank with confidence.", "Occupations of the d shells' natural orbitals, out of 1 for each spin, with U = 1 eV on Cr: Cr, majority 0.98, 0.96, 0.45, 0.37, 0.34 and minority 0.31, 0.28, 0.18, 0.14, 0.11.", "The electrons with a U may settle in several states, and this is the lowest that a search found in this cell.", "The band gap is indirect, from a point near k = (0.04, 0.47, 0.5) to Γ. Both edges of the gap belong to the majority spin. The least direct gap within one spin lies at a point near k = (0, 0.25, 0.47). Here k is in the reciprocal axes of the conventional cell.", "In our tests on oxides of tetravalent or pentavalent Cr, so narrow a gap in r²SCAN with a U was typically a quarter of HSE06's. So it may be several times too narrow, though the only one that we could set against measurement was too wide."]}, "run_times": {"relaxation_and_ground_state": ["r²SCAN+U single point, 12 runs (12 atoms): from 7 s (36 k-points, spin-polarised, light settings) to 19 s (64 k-points, spin-polarised) on 4 vCPUs (AMD EPYC), summing to 2.4 min.", "r²SCAN+U single point, 13 runs (spin-polarised): from 6 s (12 atoms, 144 k-points, light settings) to 30 s (24 atoms, 128 k-points) on 16 vCPUs, summing to 3.0 min.", "r²SCAN+U search for the lowest filling of the orbitals, 2 runs (12 atoms, 18 k-points, spin-polarised, light settings): 8 to 26 s each on 4 vCPUs (AMD EPYC).", "r²SCAN+U relaxation, 2 runs (spin-polarised, 7 steps): 32 s (12 atoms, 256 k-points) and 39 s (24 atoms, 72 k-points) on 16 vCPUs (AMD EPYC).", "r²SCAN+U single point with band energies, 3 runs (12 atoms, 256 k-points, spin-polarised): from 11 s (bands at 15 k-points) to 22 s (bands at 219 k-points) on 16 vCPUs (AMD EPYC), summing to 45 s.", "Together these used 92 vCPU-minutes."]}}